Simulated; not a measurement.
{"formula": "Cs4PbBr6", "space_group": "R-3c", "property": "spin–orbit splittings at the band edges", "method": {"name": "r²SCAN with spin–orbit coupling", "program": "dft", "known_error": "In our tests on 11 semiconductors with no atom heavier than tellurium, r²SCAN's split-off energies were typically 5% under the measured ones (in Carrier and Wei, arXiv:cond-mat/0403409), while its gaps are usually too narrow, and its spin splittings have had only one test against measurement (Sakano et al., arXiv:1205.3005)."}, "notes": ["The bands, and so the gap, were made self-consistent with spin–orbit coupling, with no atom moved.", "The crystal has an inversion, which with time reversal keeps every level twofold, so no band's spins are split.", "The ground state's gap with the coupling is from another run, whose band edges were sought in another way.", "Coordinates of k are in the reciprocal axes of the conventional cell.", "The remaining notes are on the crystal's structure and ground state.", "Without spin–orbit coupling, the gap in r²SCAN+rVV10 of a halide of Tl or Pb is typically about 10% too narrow.", "With spin–orbit coupling a gap in r²SCAN+rVV10 is usually too narrow, so it needn't be nearer the real one than the gap without."], "values": {"r²SCAN_gap_without_the_coupling_eV": 4.25, "r²SCAN_gap_with_the_coupling_eV": 3.48, "valence_top_at": "near k = (0.01, 0, 1.26)", "conduction_bottom_at": "near k = (0.01, 0, 1.26)", "valence_spin_splitting_meV": 0, "valence_spin_splitting_coefficient_α_eV_Å": 0, "conduction_spin_splitting_meV": 0, "conduction_spin_splitting_coefficient_α_eV_Å": 0}, "measured": ["Measured: optical gap 3.9 eV (Pb2+ A-band transition energy).", "Measured: optical gap 3.6 eV (powder, 295 K, diffuse reflectance).", "Measured: optical gap 3.94 eV (single crystal, 295 K, optical absorption)."], "structure": {"cell": {"a": 13.6, "c": 17.239}, "sites": [["Cs", "6a", 0, 0, 0.25], ["Cs", "18e", 0.377, 0, 0.25], ["Pb", "6b", 0, 0, 0], ["Br", "36f", 0.0297, 0.1948, 0.3979]], "relaxed_in": "r²SCAN+rVV10", "starting_structure": "a measured one from the Crystallography Open Database"}, "ground_state": {"method": "r²SCAN+rVV10", "program": "dft", "energy_above_hull_meV_per_atom": 0, "magnetic_order": "none"}, "notes_on_the_results": {"notes": ["Without the coupling, neither edge is a threefold level that lies clear of the other bands, so no split-off energy is given."]}, "run_times": {"this_property": ["r²SCAN single point (22 atoms, 3×3×3 k-mesh): 18 s on 4 vCPUs (Intel Xeon).", "r²SCAN single point (22 atoms, 54 k-points): 11 s on 16 vCPUs (Intel Xeon).", "r²SCAN single point with band energies, 2 runs (22 atoms, 3×3×3 k-mesh): 12 s (bands at 6 k-points) and 24 s (bands at 24 k-points) on 16 vCPUs.", "r²SCAN+SOC single point with band energies (22 atoms, 3×3×3 k-mesh, with a search for the band edges): 18 min on 16 vCPUs (Intel Xeon).", "Together these used 5.0 vCPU-hours."]}}